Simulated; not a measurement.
{"series": "Capture at the (0/-1) level of Ta on a group-IV site, in several hosts", "what_changes": "the host", "about": "These values are gathered from the members' own records, and the series may have further members that aren't given here. A pair of members is compared in the methods that have both. The methods disagree on it if two put it in opposite orders, each by more than any stated margin, and it's otherwise too close to tell if one is within that margin. Signs are counted likewise. A percentage is null where the mean size is within the margin. Agreement between methods doesn't show that they're right.", "quantities": [{"quantity": "the level above the valence band, in eV", "methods_and_checks": ["DFT, in supercells of 120 to 224 sites, with the screened hybrid HSE06, r²SCAN with 1/ε∞ of exact exchange (DD-r²SCAN), the middle-range hybrid HISS and plain r²SCAN. Each has its own band edges and its own curves, along the line between the two charges' minima. A small v is a vacancy. HSE06's levels passed their lab check, missing 55 measured ones, mostly in Si, Ge and GaN, by 0.13 eV on average (10% of the gap), while HISS's and r²SCAN's failed it. HSE06's differences within a host missed by 0.14 eV, nearly their own mean size, its only three in oxides were about 0.4 eV too shallow, and no gate oxide or silicon nitride was checked."], "members": [{"member": "Ta_Ge in germanium", "HSE06": 0.33, "DD-r²SCAN": 0.24, "HISS": 0.48, "r²SCAN": 0.14}, {"member": "Ta_Si in SiGe, ordered as zinc blende (the real alloy is random)", "HSE06": 0.64, "DD-r²SCAN": 0.57, "HISS": 0.82, "r²SCAN": 0.41}, {"member": "Ta_Si in silicon", "DD-r²SCAN": 0.72, "HISS": 1.02, "r²SCAN": 0.51}, {"member": "Ta_Si in 4H-SiC", "note": "It lies on the quasi-cubic site of Si. It's outside the gap in r²SCAN.", "HSE06": 3.12, "DD-r²SCAN": 3.28, "HISS": 3.51, "r²SCAN": 2.71}]}, {"quantity": "the mean of the two charges' relaxation energies, in eV", "methods_and_checks": ["DFT, in supercells of 120 to 224 sites, with the screened hybrid HSE06, r²SCAN with 1/ε∞ of exact exchange (DD-r²SCAN), the middle-range hybrid HISS and plain r²SCAN. Each has its own band edges and its own curves, along the line between the two charges' minima. A small v is a vacancy. These missed their lab check: 20 in HSE06, mostly in GaN, were too large by 0.17 eV on average (53% of their mean), as an offset and not a factor, though changes within a host were good to 28%."], "members": [{"member": "Ta_Ge in germanium"}, {"member": "Ta_Si in SiGe, ordered as zinc blende (the real alloy is random)"}, {"member": "Ta_Si in silicon"}, {"member": "Ta_Si in 4H-SiC", "note": "It lies on the quasi-cubic site of Si.", "HSE06": 0.34, "DD-r²SCAN": 0.36, "HISS": 0.38, "r²SCAN": 0.29}]}, {"quantity": "the classical barrier to capturing an electron, in eV, where the level is in the gap and the curves give one under 2.5", "methods_and_checks": ["DFT, in supercells of 120 to 224 sites, with the screened hybrid HSE06, r²SCAN with 1/ε∞ of exact exchange (DD-r²SCAN), the middle-range hybrid HISS and plain r²SCAN. Each has its own band edges and its own curves, along the line between the two charges' minima. A small v is a vacancy. These missed their lab check: half of 16 in HSE06 were 0.12 to 2.3 eV where the measured activation energy is under 0.09, so a high one doesn't show that the real capture is slow."], "members": [{"member": "Ta_Ge in germanium"}, {"member": "Ta_Si in SiGe, ordered as zinc blende (the real alloy is random)"}, {"member": "Ta_Si in silicon"}, {"member": "Ta_Si in 4H-SiC", "note": "It lies on the quasi-cubic site of Si.", "HSE06": 0.08, "DD-r²SCAN": 0.01}]}, {"quantity": "the classical barrier to capturing a hole, in eV, where the level is in the gap and the curves give one under 2.5", "methods_and_checks": ["DFT, in supercells of 120 to 224 sites, with the screened hybrid HSE06, r²SCAN with 1/ε∞ of exact exchange (DD-r²SCAN), the middle-range hybrid HISS and plain r²SCAN. Each has its own band edges and its own curves, along the line between the two charges' minima. A small v is a vacancy. These missed their lab check: half of 16 in HSE06 were 0.12 to 2.3 eV where the measured activation energy is under 0.09, so a high one doesn't show that the real capture is slow."], "members": [{"member": "Ta_Ge in germanium", "note": "HSE06's, DD-r²SCAN's, HISS's and r²SCAN's rest on an extended curve."}, {"member": "Ta_Si in SiGe, ordered as zinc blende (the real alloy is random)", "note": "HSE06's is over 2.5. DD-r²SCAN's and r²SCAN's rest on an extended curve."}, {"member": "Ta_Si in silicon", "note": "HSE06's is over 2.5. r²SCAN's rests on an extended curve."}, {"member": "Ta_Si in 4H-SiC", "note": "It lies on the quasi-cubic site of Si. HSE06's is over 2.5."}]}]}